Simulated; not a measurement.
{"formula": "GdAlO3", "space_group": "Pnma", "property": "relaxed structure and ground state", "method": {"name": "r²SCAN", "program": "VASP 6.6.1", "in_general": "The crystal is relaxed with density functional theory in VASP, a plane-wave PAW code, using r²SCAN, a meta-GGA functional, with spin. DFT starts from a learned potential's guess (PET-MAD or PET-OMat) where that lies near the starting structure, and from the starting structure too where the guess goes far. A few collinear magnetic orders are tried wherever a moment survives, and the relaxation keeps the starting symmetry unless such an order lowers it. All this is at 0 K, for perfectly ordered crystals, without zero-point energy, spin–orbit coupling, a Hubbard U or long-range dispersion forces. VASP gives the energies, forces and stresses, and our own optimiser moves the atoms and the cell, with the stress corrected for the finite cutoff."}, "structure": {"cell": {"a": 5.305, "b": 7.441, "c": 5.245}, "sites": [["Gd", "4c", 0.0397, 0.25, 0.4911], ["Al", "4a", 0, 0, 0], ["O", "4c", 0.4849, 0.25, 0.5739], ["O", "8d", 0.2147, 0.5394, 0.7152]], "relaxed_in": "r²SCAN", "starting_structure": "a measured one from the Crystallography Open Database", "before_relaxation": {"space_group": "Pnma", "cell": {"a": 5.305, "b": 7.449, "c": 5.254}, "sites": [["Gd", "4c", 0.0378, 0.25, 0.4919], ["Al", "4a", 0, 0, 0], ["O", "4c", 0.4861, 0.25, 0.5721], ["O", "8d", 0.215, 0.5382, 0.7153]]}}, "values": {"volume_Å3_per_atom": 10.35, "density_g_per_cm3": 7.45, "formation_energy_eV_per_atom": -3.594, "cohesive_energy_eV_per_atom": 6.8, "band_gap_eV": 4.63, "least_direct_gap_eV": 4.67, "magnetic_order": "antiferromagnetic", "net_spin_moment_μB_per_formula_unit": 0.0, "largest_atomic_spin_moment_μB": 6.87}, "measured": ["Measured at 295 K: a = 5.305 Å, b = 7.449 Å and c = 5.254 Å (Acta Crystallographica C, 2004; COD 2014561). The relaxed volume is 0.3% smaller. In the measured cell, the relaxed fractional coordinates put every atom within 0.02 Å of its measured place."], "notes_on_the_results": {"notes": ["Relaxed GdAlO₃: space group Pnma, 20 atoms in the primitive cell, 10.35 Å³ per atom, 7.45 g/cm³", "Neighbours: Gd has 10 O (8 at 2.30 to 2.62 and 2 at 2.98 Å) [2 more O at 3.16 Å]. Al has 6 O (4 at 1.90 and 2 at 1.91 Å) [AlO₆ octahedron]. O1 has 2 Al at 1.90 Å (156° apart) and 4 Gd (1 at 2.30, 1 at 2.40 and 2 at 2.98 Å). O2 has 2 Al at 1.90 and 1.91 Å (156° apart) and 3 Gd (1 at 2.33, 1 at 2.50 and 1 at 2.62 Å). The shortest Gd–Al distance is 3.07 Å, Gd–Gd 3.67 Å and Al–Al 3.72 Å.", "Formation energy: −3.594 eV per atom, from ferromagnetic hcp Gd (space group P6_3/mmc), fcc Al (space group Fm-3m) and O₂ molecules.", "Magnetism: antiferromagnetic, with no net moment. Spins are opposed in all of the Gd–Gd pairs at 3.67 Å and in all at 3.75 Å. The spins form alternating (110) layers, 2.2 Å apart. The pairs that O bridges at over 140° are Gd–O–Gd at 5.07 to 5.31 Å (161 to 167°), all parallel. The moments within atomic spheres, whose radii are about 0.4 of each atom's shortest bond and so grow with it, are Gd ±6.87 μB.", "This is the lowest state found from 13 collinear starts. On the structure relaxed from parallel spins, rougher runs with fewer k-points give the states these energies in meV per Gd, by the share of Gd–Gd pairs that are opposed: this order (all at 3.67 Å, all at 3.75 Å, none at 5.07 Å, none at 5.25 Å and none at 5.31 Å), −2.3; all at 3.67 Å, half at 3.75 Å, half at 5.07 Å, none at 5.25 Å and none at 5.31 Å, −2.0; all at 3.67 Å, half at 3.75 Å, half at 5.07 Å, all at 5.25 Å and none at 5.31 Å, −1.9; half at 3.67 Å, half at 3.75 Å, half at 5.07 Å, none at 5.25 Å and all at 5.31 Å, −1.6; parallel, 0. With the full k-points, and relaxed only where that promised a gain, this state lies 2.3 meV per Gd below parallel spins. This order promised next to none, so its structure is the one to which the parallel start relaxed. The list leaves out further states, from −1.4 up.", "Band gap (r²SCAN): 4.63 eV, indirect, from the zone-boundary point k = (0.5, 0, 0.5) to the zone-boundary point k = (0.5, 0, 0). The least direct gap is 4.67 eV, at Γ. Here k is in the reciprocal axes of the conventional cell."]}, "run_times": {"this_calculation": ["VASP, r²SCAN single point, 8 runs (20 atoms, spin-polarised, light settings): from 4.8 min to 8.7 min (both of those: 24 k-points) on 4 vCPUs (Intel Xeon), summing to 49 min.", "VASP, r²SCAN single point, 11 runs (spin-polarised): from 6.0 min (40 atoms, 12 k-points, light settings) to 13 min (40 atoms, 16 k-points, light settings) on 16 vCPUs, summing to 1.8 h.", "The learned potential PET-OMat, finite-difference Hessian to precondition DFT's relaxation (20 atoms): 10 s on 4 vCPUs (AMD EPYC).", "VASP, r²SCAN relaxation (20 atoms, 24 k-points, spin-polarised, 2 steps): 4.6 min on 16 vCPUs (Intel Xeon).", "VASP, r²SCAN single point with band energies (20 atoms, 96 k-points, bands at 120 k-points, spin-polarised): 12 min on 16 vCPUs (AMD EPYC).", "Together these used 37 vCPU-hours."]}}